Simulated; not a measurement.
{"material": "amorphous B₄₇Si₂₉N₁₆H₈ at 2.179 g/cm³", "family": "covalent amorphous films", "design": {"base": "B", "second": "Si", "second_percent": 29, "third": "N", "third_percent": 16, "fourth": "H", "fourth_percent": 8, "packing": 86}, "nominal_atomic_percent": {"B": 47.0, "H": 8.0, "N": 16.0, "Si": 29.0}, "method": "One cell of this glass, which learned potentials quenched from the melt and DFT then relaxed. One cell's values scatter about the glass's. Springs hindered gas molecules from forming while it was hot, and where there is Si they also hinder any O from bonding to C or H. The density is an input. So fast a quench leaves far more dangling bonds than a real film has, and the composition may really crystallise or unmix. VASP then calculated the cells in r²SCAN+rVV10 at one k-point, without spin. A cell counts as relaxed if no force is over 0.15 eV/Å. A learned potential proposes how the ions follow a strain or a field, and directions in which it slides are pinned. That can leave one cell's modulus a fifth too high. The moduli are Voigt's averages, an upper bound. Neighbours are counted within 0.4 Å of the sum of their covalent radii but not across four-membered rings, and their means are over the atoms other than hydrogen. The mean bond length averages each kind of bond's median, and leaves out bonds to hydrogen. The formation energy is from the elements' crystals and molecules, whose runs had their own cutoff and k-meshes, with no correction. The electrons' responses are plain r²SCAN's. The spectrum is of independent electrons on a finer mesh, with the empty bands raised by HSE06's shift. The index is at 633 nm, from ε∞ in a finite field, with that spectrum's dispersion. A defect's absorption can pull a cell's index below √ε∞.", "check_against_measurements": {"summary": "Against measurements on deposited films, at their measured densities, this method's mean error, and its root-mean-square error in a change, were: Young's modulus 15% high and 31% (9 cases, and 4 with no value); index 31% high and 76% (10 cases, and 7 with no value); dielectric constant κ 4% low and 23% (13 cases, and 1 with no value). Over amorphous materials of all sorts, they were 1% high and 2% for 50 bond lengths, and 1% high and 13% for 53 coordination numbers. The index did no better than predicting no change. No formation energy or thermal conductivity was compared.", "properties": {"Young's modulus": {"bar": "missed, with an error in a change of 31%, against a bar of 22% and 143% for predicting no change", "least_change_taken_as_resolved": "37%"}, "dielectric constant κ": {"bar": "missed, with an error in a change of 23%, against a bar of 15% and 40% for predicting no change", "least_change_taken_as_resolved": "27%"}, "mean bond length": {"bar": "missed, with an error in a change of 2.7% among films, against a bar of 2% and 22% for predicting no change", "least_change_taken_as_resolved": "4%"}, "mean coordination number": {"bar": "missed, with an error in a change of 13% (15% among films), against a bar of 10% and 69% for predicting no change", "least_change_taken_as_resolved": "17%"}}, "failed": {"refractive index": "an error in a change of 76%, against a bar of 3.5% and 18% for predicting no change"}}, "atoms_in_the_cell": {"B": 50, "H": 9, "N": 17, "Si": 31}, "density_g_per_cm3": 2.179, "mean_coordination": 4.235, "mean_bond_length_angstrom": 1.891, "formation_energy_ev_per_atom": -0.094, "pressure_gpa": -2.603, "failures": ["It gave no elastic constants. The learned potential, which proposes the ions' moves, kept sliding into other minima."], "structure_from_the_learned_potential": {"cubic_cell_side_angstrom": 10.812, "positions_angstrom": {"B": [[1.901, 0.01, 10.673], [8.188, 9.149, 7.242], [7.19, 4.584, 8.64], [3.762, 9.116, 9.46], [3.322, 9.402, 1.946], [0.493, 9.279, 1.819], [2.908, 9.353, 0.164], [4.75, 7.286, 4.918], [1.811, 9.387, 3.015], [8.318, 3.799, 3.011], [3.908, 8.525, 6.966], [1.149, 9.265, 0.136], [1.493, 3.737, 5.083], [2.034, 5.271, 5.458], [9.489, 3.986, 1.599], [6.156, 8.357, 3.332], [8.553, 3.696, 7.895], [7.562, 6.786, 2.217], [9.62, 5.523, 9.903], [7.944, 9.293, 1.899], [9.331, 2.647, 9.04], [1.981, 8.404, 1.467], [0.863, 0.076, 2.589], [10.503, 6.825, 10.389], [2.654, 0.093, 2.648], [6.804, 1.378, 9.04], [7.548, 2.911, 9.125], [5.773, 3.995, 0.453], [9.649, 10.806, 0.318], [8.38, 5.259, 2.04], [8.443, 5.853, 5.188], [8.279, 0.041, 7.4], [5.227, 6.104, 3.636], [7.868, 5.744, 9.8], [0.431, 8.213, 9.807], [8.591, 5.428, 3.658], [2.141, 2.847, 1.214], [8.824, 5.401, 8.345], [8.57, 4.879, 0.378], [9.826, 2.972, 3.091], [0.438, 10.782, 0.873], [3.276, 0.093, 0.976], [7.166, 4.175, 10.363], [9.327, 4.057, 4.461], [6.282, 0.001, 3.206], [1.842, 1.072, 1.364], [10.048, 4.195, 8.752], [0.178, 3.542, 4.146], [5.075, 9.765, 5.128], [5.722, 10.312, 10.397]], "H": [[10.481, 9.137, 4.757], [4.258, 2.301, 3.264], [6.61, 7.715, 7.384], [4.356, 8.953, 2.287], [7.301, 6.758, 10.066], [4.264, 0.716, 0.737], [0.272, 4.252, 8.154], [5.714, 9.668, 0.585], [4.977, 6.691, 10.723]], "N": [[4.563, 9.77, 6.516], [8.502, 10.373, 1.089], [6.912, 0.51, 7.838], [6.254, 7.013, 2.81], [6.715, 1.143, 2.444], [6.877, 8.691, 7.397], [4.992, 9.85, 9.252], [3.99, 7.34, 6.143], [4.034, 5.272, 2.957], [5.37, 8.505, 4.522], [3.253, 8.421, 8.285], [8.395, 7.911, 1.788], [5.291, 0.126, 4.294], [5.548, 3.446, 1.72], [6.853, 9.52, 2.836], [9.365, 8.332, 7.243], [6.531, 0.678, 10.307]], "Si": [[2.457, 5.663, 3.563], [5.793, 9.996, 7.736], [3.785, 1.062, 3.96], [6.535, 5.196, 4.956], [2.046, 5.5, 10.088], [3.904, 3.992, 1.778], [6.571, 2.79, 2.99], [10.344, 1.159, 3.722], [10.081, 7.785, 1.36], [4.471, 2.678, 6.95], [0.718, 3.971, 2.109], [10.343, 9.189, 8.369], [1.105, 0.349, 6.583], [8.737, 2.784, 0.101], [9.438, 6.593, 6.813], [7.492, 0.978, 0.913], [3.378, 5.832, 6.772], [1.341, 6.411, 1.48], [1.852, 7.356, 8.467], [5.133, 4.812, 8.113], [2.556, 2.077, 5.692], [8.543, 3.06, 6.016], [0.939, 6.828, 6.237], [1.128, 9.0, 5.013], [4.395, 2.776, 9.256], [2.121, 3.085, 9.958], [9.777, 0.666, 9.108], [9.628, 0.961, 5.99], [1.315, 0.998, 8.984], [4.391, 5.366, 10.343], [6.272, 2.902, 5.374]]}}, "structure_relaxed_by_dft": {"cubic_cell_side_angstrom": 10.812, "positions_angstrom": {"B": [[1.903, 10.807, 10.708], [8.126, 9.07, 7.22], [7.24, 4.582, 8.593], [3.718, 9.114, 9.549], [3.292, 9.383, 1.995], [0.485, 9.296, 1.867], [2.885, 9.333, 0.232], [4.402, 7.432, 4.946], [1.789, 9.376, 3.07], [8.388, 3.779, 3.028], [3.74, 8.666, 7.07], [1.11, 9.281, 0.197], [1.539, 3.786, 5.082], [2.084, 5.296, 5.531], [9.5, 3.952, 1.591], [6.124, 8.314, 3.355], [8.604, 3.65, 7.918], [7.613, 6.764, 2.149], [9.709, 5.449, 9.881], [7.937, 9.302, 1.92], [9.255, 2.577, 9.09], [1.95, 8.373, 1.507], [0.856, 0.068, 2.619], [10.759, 6.655, 10.383], [2.633, 0.092, 2.694], [6.824, 1.353, 9.052], [7.512, 2.908, 9.108], [5.865, 4.085, 0.546], [9.647, 0.009, 0.36], [8.505, 5.285, 2.082], [8.403, 5.961, 5.175], [8.291, 10.755, 7.452], [5.459, 5.905, 3.447], [7.948, 5.779, 9.725], [0.184, 8.305, 9.931], [8.829, 5.433, 3.703], [2.112, 2.851, 1.224], [8.91, 5.341, 8.308], [8.641, 4.902, 0.346], [9.851, 2.936, 3.117], [0.43, 10.805, 0.909], [3.263, 0.071, 1.023], [7.174, 4.275, 10.346], [9.374, 3.997, 4.483], [6.276, 10.771, 3.249], [1.837, 1.077, 1.389], [10.074, 4.085, 8.793], [0.241, 3.784, 4.096], [5.018, 9.757, 5.16], [5.724, 10.277, 10.409]], "H": [[10.422, 9.177, 4.834], [4.288, 2.277, 3.214], [6.471, 7.721, 7.109], [4.324, 8.94, 2.348], [7.446, 6.844, 9.935], [4.264, 0.675, 0.784], [0.288, 4.076, 8.153], [5.738, 9.654, 0.613], [5.083, 6.445, 10.077]], "N": [[4.466, 9.852, 6.547], [8.503, 10.411, 1.16], [6.925, 0.454, 7.866], [6.293, 6.969, 2.778], [6.687, 1.108, 2.487], [6.783, 8.673, 7.268], [4.988, 9.771, 9.283], [3.829, 7.487, 6.276], [4.178, 5.222, 2.944], [5.261, 8.48, 4.513], [3.067, 8.543, 8.376], [8.386, 7.919, 1.669], [5.273, 0.112, 4.328], [5.601, 3.434, 1.735], [6.859, 9.473, 2.894], [9.291, 8.237, 7.257], [6.495, 0.674, 10.311]], "Si": [[3.195, 6.065, 4.06], [5.75, 9.98, 7.741], [3.803, 1.073, 3.949], [6.437, 5.349, 5.166], [1.955, 5.515, 9.962], [3.918, 3.933, 1.786], [6.621, 2.759, 3.016], [10.268, 1.047, 3.712], [10.07, 7.881, 1.222], [4.612, 2.433, 6.914], [0.716, 4.103, 2.074], [9.907, 9.17, 8.546], [1.181, 0.397, 6.526], [8.655, 2.801, 0.138], [9.467, 6.534, 6.787], [7.429, 0.978, 0.928], [3.507, 5.853, 6.785], [1.232, 6.389, 1.341], [1.664, 7.468, 8.558], [5.546, 4.744, 7.386], [2.588, 2.125, 5.671], [8.667, 2.984, 6.066], [0.959, 6.888, 6.305], [1.089, 9.038, 5.079], [4.051, 3.267, 8.961], [1.897, 3.089, 9.906], [9.775, 0.656, 9.178], [9.622, 0.868, 6.016], [1.293, 0.884, 8.953], [4.331, 5.185, 10.353], [6.406, 2.943, 5.398]]}}, "run_times": ["melt and quenches on learned NEPs in LAMMPS, and an anneal on PET-MAD-S 1.6, 6 runs (104 to 107 atoms): 5,968 to 7,155 s each on 4 vCPUs (AMD EPYC).", "r²SCAN+rVV10 relaxation in VASP, 6 runs (104 to 107 atoms): 577 to 1,228 s each on 16 vCPUs (AMD EPYC, Intel Xeon).", "r²SCAN response to a field in VASP, 4 runs (104 to 107 atoms): 1,896 to 4,921 s each on 16 vCPUs (AMD EPYC).", "a step, with no result: 9,938 s on 16 vCPUs (AMD EPYC).", "r²SCAN+rVV10 elastic constants in VASP, 5 runs (104 to 107 atoms): 618 to 1,234 s each on 16 vCPUs (AMD EPYC, Intel Xeon).", "HSE06 levels in VASP, 4 runs (104 to 107 atoms): 91 to 101 s each on 16 vCPUs (AMD EPYC).", "r²SCAN optical spectrum in VASP, 4 runs (104 to 107 atoms): 267 to 482 s each on 16 vCPUs (AMD EPYC, Intel Xeon).", "r²SCAN+rVV10 force constants in VASP, 3 runs (104 to 107 atoms): 650 to 1,033 s each on 16 vCPUs (AMD EPYC, Intel Xeon).", "r²SCAN+rVV10 elastic constants in VASP, with no result: 628 s on 16 vCPUs (AMD EPYC)."]}